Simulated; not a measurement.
{"formula": "Cs5FeO4", "space_group": "P2_1/c", "property": "Bader charges", "method": {"name": "r²SCAN+U+rVV10 (U = 2.5 eV on Fe), with Bader's analysis of the density", "program": "our DFT code", "known_error": "In our tests on over 100 crystals, our DFT code's and VASP's mean charges of an element differed by 0.01 e in the median, and by about 0.3 e at most, in perchlorates, where our DFT code's match a calculation with all the electrons."}, "notes": ["A Bader charge is not an oxidation state: in a salt it's usually smaller, and in an alloy it also counts how the atoms share the space.", "Our own script averages the atoms' charges, and gives any maximum of the density on a bond between two like atoms of a non-metal or metalloid to those atoms.", "The remaining notes are on the crystal's structure and ground state.", "In our tests on oxides, the gap in r²SCAN with a U missed measured ones by 0.5 eV on average, and was about as often too wide as too narrow.", "r²SCAN+U+rVV10 can choose the wrong magnetic order, or give one to a crystal that really has none."], "caution": "The crystal's structure or ground state is in some doubt; see the notes after the results.", "values": {"mean_charges_e": {"Cs": 0.77, "Fe": 1.66, "O": -1.38}, "mean_basin_volumes_Å3": {"Cs": 34.3, "Fe": 9.7, "O": 17.9}}, "structure": {"cell": {"a": 11.309, "b": 12.618, "c": 7.189, "beta": 99.65}, "sites": [["Cs", "4e", 0.0037, 0.1399, 0.4234], ["Cs", "4e", 0.1319, 0.0721, 0.9507], ["Cs", "4e", 0.2667, 0.7014, 0.5033], ["Cs", "4e", 0.3525, 0.175, 0.6766], ["Cs", "4e", 0.4955, 0.5762, 0.2475], ["Fe", "4e", 0.2465, 0.5327, 0.8921], ["O", "4e", 0.1102, 0.5975, 0.7453], ["O", "4e", 0.2299, 0.5358, 0.1517], ["O", "4e", 0.258, 0.1135, 0.3215], ["O", "4e", 0.3901, 0.6065, 0.8586]], "relaxed_in": "r²SCAN+U+rVV10 (U = 2.5 eV on Fe)", "starting_structure": "a calculated one from the Materials Project"}, "ground_state": {"method": "r²SCAN+U+rVV10", "program": "our DFT code", "energy_above_hull_meV_per_atom": 0, "magnetic_order": "ferrimagnetic", "kind_of_order_is_decided_in_this_method": false}, "notes_on_the_results": {"notes": ["The remaining notes are on the crystal's structure and ground state.", "The magnetic order is undecided, since the lowest states are too close to rank with confidence.", "The gap depends on the order: in r²SCAN+U+rVV10 and on the same k-points, another state, with opposed spins and no net moment, has a gap that is 0.06 eV wider."]}, "run_times": {"this_property": ["Our DFT code, r²SCAN+U+rVV10 single point with Bader charges (40 atoms, 48 k-points, spin-polarised): 5.8 min on 16 vCPUs (AMD EPYC)."]}}